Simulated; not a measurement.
{"material": "amorphous SiO₂/largely crystalline HfO₂ with an oxide layer of 75% Ge and 25% Ba", "family": "dipole layers between amorphous silica and largely crystalline hafnia", "design": {"dopant": "Ba", "codopant": "Ge", "share": 75}, "added_cations_1e14_per_cm2": {"Ba": 1.81, "Ge": 5.44}, "method": "Learned potentials made this structure. NEP89 quenched the two films, and PET-MAD relaxed them, and then, with every mass set to 25 u, melted the middle of the stack at 5000 K, held it at 3200 K for 4.5 ps, cooled it to 1400 K in 9 ps and then to 100 K, and relaxed it. r²SCAN at 500 eV (PAW, Γ point, dipole correction) then relaxed it for up to 12 steps, towards 0.12 eV/Å. Atoms tagged 0 stayed where the potentials put them, and those tagged 2 moved as one body. The undoped stacks' and crystalline oxides' values were calculated beforehand in the DFT code, with the same PAW files. A threshold shift is the vacuum step of a blank, which is the same stack with a layer of HfO₂, less this stack's.", "check_against_measurements": "This method missed its check: for six elements, differences between mean shifts were 0.32 V off, where 0.25 was allowed and predicting no change gives 0.44. That supports a large change's direction, and not its size. The other quantities are unchecked. No measured shift was compared for Ba. No measured shift was compared for Ge.", "limits": "There is no silicon channel, gate metal or fixed charge, and the layer was put at the interface by hand. The potentials have no explicit long-range electrostatics. PET-MAD's energies favour large dipoles more than r²SCAN's do, so it probably exaggerates differences between layers. The slab's free faces can set its gap. The melt's height is fixed by an assumed volume for each oxide, which the added thickness mostly repeats.", "note": "This is one small glass. Its step scatters from glass to glass by 0.6 to 1.2 V, depending on the layer, so only the mean of many is a prediction. A state's shares are as the DFT code divides it among the atoms, and another division would give other shares.", "zero_of_the_shifts": "The blank only adds HfO₂ to HfO₂, which should shift nothing, yet its vacuum step lies 0.26 ± 0.05 V from that of the stack with no layer, for an unknown cause. So the zero of these shifts is unsure by about that much, and those from the blank were mostly more negative than the measured ones.", "threshold_shift_of_all_cells_V": {"mean": -0.513, "standard_error": 0.077, "cells": 126, "mean_from_the_stack_with_no_layer": -0.243}, "r2SCAN": {"vacuum_step_hafnia_less_silica_eV": -0.966, "slab_gap_eV": 4.175, "highest_filled_state_shares": {"Si": 0.0, "O": 0.96, "Hf": 0.04, "Ge": 0.0, "Ba": 0.0}, "lowest_empty_state_shares": {"Si": 0.03, "O": 0.63, "Hf": 0.15, "Ge": 0.15, "Ba": 0.04}, "threshold_shift_V": -0.577, "largest_force_left_eV_per_angstrom": 0.08, "dopants": {"Ba": {"effective_coordination_number": 6.24, "oxygen_bond_angstrom": 2.752, "share_of_its_oxygens_on_Si": 0.08, "share_of_its_oxygens_on_Hf": 0.92}, "Ge": {"effective_coordination_number": 4.07, "oxygen_bond_angstrom": 1.764, "share_of_its_oxygens_on_Si": 0.17, "share_of_its_oxygens_on_Hf": 0.79}}, "Si_O_Si_bridges": 46, "oxygens_on_one_Si": 4, "O_O_bonds": 0}, "structure_from_the_learned_potentials": {"cell_angstrom": [10.5, 10.5, 29.0], "elements": "Si O Si Si Si O O O O Si O O Si O O O O O Si O O Si O O Si Si O Si O Si O O O O Si O O Si O Si O O O Si Si O Si Si Si O Si O O O Si O O O O O O O O Si O O O O O Si O O Hf O Hf O O O O O O Hf O O O Hf Hf O Hf O O Hf Hf Hf O O Hf O Hf O O Hf Hf Hf O Hf O O O Hf O O Hf Hf Hf O O O O O O Hf O O Hf O O O O O O O O O O Hf O O Hf Hf O O O O Ge Ge O Ge O Ba O O O O O O O Ge O Ge O O Ba Ge O O", "tags": "0000100111000100000111001101100111011011100001101100001110011011110010002212121222122121222221112111211221222211221221211221112222211111121111111111111111111111111111", "positions_angstrom": [[8.664, 9.329, 6.14], [10.185, 8.838, 6.08], [7.684, 6.596, 5.993], [7.259, 2.282, 8.419], [8.782, 8.864, 10.956], [2.057, 10.131, 6.061], [5.978, 1.662, 7.626], [2.686, 5.403, 11.091], [4.118, 7.55, 11.816], [2.866, 2.395, 8.989], [9.453, 3.037, 5.147], [3.985, 9.291, 7.537], [4.941, 5.082, 6.167], [9.14, 2.152, 11.64], [10.035, 4.465, 7.396], [1.264, 8.725, 8.125], [8.048, 9.364, 7.66], [1.68, 3.224, 8.193], [7.469, 8.053, 8.46], [3.068, 10.144, 12.009], [3.562, 7.299, 9.328], [2.074, 0.7, 11.295], [6.226, 5.941, 5.65], [8.746, 0.332, 5.53], [5.309, 4.416, 9.094], [3.874, 6.411, 10.664], [8.416, 2.32, 7.304], [7.864, 1.24, 11.28], [4.215, 3.242, 9.14], [5.539, 1.998, 6.08], [4.389, 0.881, 5.809], [0.438, 6.029, 12.318], [1.322, 8.029, 10.874], [7.601, 1.375, 9.701], [3.386, 0.126, 6.851], [2.641, 2.024, 10.568], [0.445, 5.099, 9.783], [2.026, 5.938, 6.014], [9.805, 9.209, 9.769], [4.322, 9.166, 11.66], [6.795, 3.751, 8.988], [6.88, 1.986, 5.157], [7.811, 8.13, 5.392], [4.512, 8.522, 8.838], [0.859, 4.606, 8.31], [6.651, 1.668, 12.252], [10.485, 2.398, 12.476], [1.22, 8.806, 6.504], [1.124, 5.028, 11.249], [5.151, 5.444, 10.348], [9.922, 4.499, 5.767], [8.8, 5.603, 5.371], [1.813, 5.718, 7.615], [5.887, 7.891, 8.319], [0.63, 7.635, 12.31], [0.814, 3.575, 11.806], [8.151, 10.184, 11.612], [4.932, 5.23, 7.77], [3.539, 5.602, 5.548], [1.46, 10.47, 10.007], [0.936, 1.074, 12.406], [0.9, 5.006, 5.25], [4.723, 9.499, 10.114], [0.888, 9.035, 9.642], [7.718, 7.995, 10.089], [9.582, 8.196, 12.23], [4.967, 3.49, 5.856], [1.839, 7.519, 5.761], [1.446, 8.035, 13.644], [8.409, 1.913, 5.733], [7.998, 6.759, 7.608], [3.024, 1.074, 8.094], [6.151, 5.278, 22.328], [7.262, 3.528, 22.037], [4.447, 10.173, 19.52], [9.984, 0.026, 21.84], [8.311, 3.95, 18.886], [7.593, 1.779, 23.851], [8.054, 0.124, 18.362], [4.784, 1.776, 23.803], [9.983, 3.521, 21.835], [3.486, 0.025, 23.426], [3.716, 5.03, 16.251], [2.014, 0.025, 22.034], [7.264, 0.03, 22.038], [1.664, 8.83, 18.159], [0.899, 1.775, 22.316], [6.094, 5.591, 20.278], [0.901, 8.775, 22.319], [2.342, 8.776, 23.849], [2.341, 1.778, 23.842], [8.738, 3.525, 23.424], [0.9, 5.274, 22.317], [10.162, 3.447, 19.679], [0.227, 5.299, 20.205], [5.346, 7.264, 15.072], [6.151, 8.78, 22.326], [0.66, 8.764, 20.088], [9.911, 7.106, 19.733], [0.538, 4.836, 16.014], [4.735, 0.028, 21.843], [2.103, 5.504, 17.462], [1.448, 1.652, 17.951], [8.738, 0.028, 23.426], [7.595, 5.276, 23.853], [3.917, 3.089, 14.997], [10.036, 1.776, 23.796], [4.785, 5.277, 23.802], [2.013, 7.025, 22.035], [6.148, 1.779, 22.326], [5.853, 8.785, 20.175], [5.728, 7.075, 18.162], [3.487, 7.024, 23.427], [3.484, 3.525, 23.426], [9.635, 0.006, 19.789], [9.981, 7.024, 21.836], [4.784, 8.775, 23.799], [3.277, 8.481, 19.441], [2.342, 5.275, 23.848], [5.5, 9.597, 12.656], [8.584, 1.809, 20.151], [8.74, 7.026, 23.427], [7.594, 8.782, 23.853], [0.718, 1.688, 20.091], [6.843, 5.262, 18.433], [5.152, 1.568, 19.519], [4.733, 7.026, 21.843], [10.036, 5.274, 23.792], [4.733, 3.526, 21.844], [2.014, 3.527, 22.031], [10.036, 8.771, 23.795], [3.845, 2.213, 16.88], [3.032, 5.806, 19.124], [6.753, 2.201, 17.292], [2.777, 0.195, 18.408], [7.169, 8.63, 18.476], [0.596, 7.004, 18.074], [7.263, 7.029, 22.043], [5.557, 9.103, 15.811], [4.523, 6.862, 19.764], [0.276, 10.371, 18.126], [8.621, 8.754, 19.958], [1.396, 3.65, 18.36], [3.659, 9.476, 15.1], [8.054, 2.015, 18.453], [5.743, 0.682, 13.384], [2.239, 3.616, 14.172], [0.814, 3.364, 15.131], [10.047, 2.756, 14.017], [9.122, 6.642, 15.844], [2.61, 7.469, 16.624], [9.731, 2.208, 17.813], [5.318, 4.329, 14.388], [0.859, 9.199, 16.065], [5.201, 4.157, 18.337], [7.522, 8.642, 16.465], [6.534, 0.114, 14.84], [5.322, 5.618, 15.581], [4.372, 1.619, 13.792], [5.137, 2.49, 18.033], [5.396, 9.723, 17.753], [1.174, 1.874, 15.993], [9.212, 0.31, 15.816], [2.218, 8.532, 15.204], [8.356, 6.776, 18.449], [6.886, 5.365, 16.37]]}, "structure_after_r2SCAN": {"cell_angstrom": [10.5, 10.5, 29.0], "elements": "Si O Si Si Si O O O O Si O O Si O O O O O Si O O Si O O Si Si O Si O Si O O O O Si O O Si O Si O O O Si Si O Si Si Si O Si O O O Si O O O O O O O O Si O O O O O Si O O Hf O Hf O O O O O O Hf O O O Hf Hf O Hf O O Hf Hf Hf O O Hf O Hf O O Hf Hf Hf O Hf O O O Hf O O Hf Hf Hf O O O O O O Hf O O Hf O O O O O O O O O O Hf O O Hf Hf O O O O Ge Ge O Ge O Ba O O O O O O O Ge O Ge O O Ba Ge O O", "tags": "0000100111000100000111001101100111011011100001101100001110011011110010002212121222122121222221112111211221222211221221211221112222211111121111111111111111111111111111", "positions_angstrom": [[8.664, 9.329, 6.14], [10.185, 8.838, 6.08], [7.684, 6.596, 5.993], [7.259, 2.282, 8.419], [8.758, 8.86, 10.942], [2.057, 10.131, 6.061], [5.978, 1.662, 7.626], [2.699, 5.41, 11.078], [4.14, 7.562, 11.81], [2.869, 2.394, 8.99], [9.453, 3.037, 5.147], [3.985, 9.291, 7.537], [4.941, 5.082, 6.167], [9.164, 2.104, 11.552], [10.035, 4.465, 7.396], [1.264, 8.725, 8.125], [8.048, 9.364, 7.66], [1.68, 3.224, 8.193], [7.469, 8.053, 8.46], [3.021, 10.115, 11.989], [3.57, 7.295, 9.326], [2.056, 0.708, 11.298], [6.226, 5.941, 5.65], [8.746, 0.332, 5.53], [5.311, 4.416, 9.096], [3.892, 6.415, 10.664], [8.416, 2.32, 7.304], [7.861, 1.226, 11.238], [4.213, 3.248, 9.132], [5.539, 1.998, 6.08], [4.389, 0.881, 5.809], [0.459, 6.034, 12.308], [1.295, 8.03, 10.84], [7.598, 1.332, 9.661], [3.386, 0.126, 6.851], [2.671, 2.003, 10.564], [0.446, 5.168, 9.755], [2.026, 5.938, 6.014], [9.773, 9.215, 9.751], [4.307, 9.182, 11.651], [6.796, 3.745, 8.994], [6.88, 1.986, 5.157], [7.811, 8.13, 5.392], [4.512, 8.522, 8.838], [0.859, 4.606, 8.31], [6.659, 1.73, 12.178], [10.476, 2.436, 12.404], [1.22, 8.806, 6.504], [1.133, 5.052, 11.217], [5.168, 5.446, 10.35], [9.922, 4.499, 5.767], [8.8, 5.603, 5.371], [1.813, 5.718, 7.615], [5.887, 7.891, 8.319], [0.609, 7.643, 12.276], [0.8, 3.572, 11.666], [8.12, 10.172, 11.605], [4.932, 5.23, 7.77], [3.539, 5.602, 5.548], [1.398, 10.497, 10.017], [0.948, 1.123, 12.424], [0.9, 5.006, 5.25], [4.706, 9.511, 10.103], [0.858, 9.054, 9.631], [7.705, 7.974, 10.084], [9.553, 8.174, 12.2], [4.967, 3.49, 5.856], [1.839, 7.519, 5.761], [1.395, 8.097, 13.599], [8.409, 1.913, 5.733], [7.998, 6.759, 7.608], [3.024, 1.074, 8.094], [5.972, 5.487, 22.188], [7.083, 3.737, 21.898], [4.308, 10.386, 19.385], [9.805, 0.235, 21.7], [8.156, 4.142, 18.742], [7.414, 1.988, 23.712], [7.925, 0.316, 18.221], [4.605, 1.985, 23.664], [9.804, 3.73, 21.696], [3.307, 0.234, 23.287], [3.574, 5.199, 16.092], [1.835, 0.234, 21.895], [7.085, 0.24, 21.899], [1.536, 9.042, 18.027], [0.72, 1.984, 22.177], [5.918, 5.787, 20.137], [0.722, 8.985, 22.18], [2.163, 8.986, 23.71], [2.162, 1.987, 23.703], [8.559, 3.735, 23.285], [0.722, 5.483, 22.178], [9.996, 3.663, 19.547], [0.074, 5.505, 20.065], [5.242, 7.43, 14.93], [5.972, 8.989, 22.186], [0.51, 8.97, 19.947], [9.775, 7.308, 19.591], [0.422, 5.029, 15.858], [4.556, 0.238, 21.704], [1.975, 5.696, 17.331], [1.286, 1.854, 17.848], [8.559, 0.237, 23.287], [7.416, 5.486, 23.714], [3.814, 3.252, 14.81], [9.857, 1.986, 23.657], [4.606, 5.486, 23.663], [1.834, 7.235, 21.896], [5.969, 1.988, 22.188], [5.703, 8.988, 20.04], [5.58, 7.273, 18.023], [3.308, 7.234, 23.288], [3.305, 3.735, 23.287], [9.486, 0.204, 19.655], [9.802, 7.234, 21.696], [4.606, 8.984, 23.66], [3.137, 8.694, 19.299], [2.162, 5.484, 23.709], [5.472, 9.69, 12.625], [8.424, 2.005, 20.014], [8.562, 7.235, 23.288], [7.416, 8.991, 23.714], [0.548, 1.896, 19.955], [6.684, 5.456, 18.312], [5.068, 1.755, 19.347], [4.554, 7.235, 21.704], [9.857, 5.483, 23.653], [4.554, 3.735, 21.705], [1.834, 3.736, 21.892], [9.858, 8.98, 23.656], [3.792, 2.37, 16.66], [2.894, 5.998, 18.988], [6.653, 2.385, 17.111], [2.644, 0.424, 18.291], [7.034, 8.821, 18.36], [0.46, 7.207, 17.924], [7.084, 7.238, 21.904], [5.46, 9.264, 15.704], [4.368, 7.077, 19.627], [0.136, 10.574, 17.991], [8.48, 8.953, 19.83], [1.247, 3.858, 18.226], [3.585, 9.66, 14.957], [7.916, 2.209, 18.311], [5.66, 0.816, 13.29], [2.122, 3.781, 14.017], [0.715, 3.547, 15.005], [9.972, 2.894, 13.891], [8.955, 6.78, 15.723], [2.527, 7.669, 16.529], [9.591, 2.411, 17.677], [5.206, 4.505, 14.229], [0.81, 9.436, 15.942], [5.063, 4.326, 18.187], [7.413, 8.809, 16.35], [6.421, 0.313, 14.776], [5.185, 5.784, 15.436], [4.286, 1.791, 13.58], [5.041, 2.666, 17.847], [5.268, 9.909, 17.624], [1.058, 2.071, 15.884], [9.106, 0.486, 15.702], [2.153, 8.717, 15.106], [8.208, 6.96, 18.335], [6.736, 5.527, 16.249]]}, "run_times": ["melt and quench of 2 cells with the learned potential PET-MAD, 64 runs (166 atoms): 2,185 to 6,612 s each on 4 vCPUs (AMD EPYC, Intel Xeon).", "r²SCAN relaxation, 128 runs (166 atoms): 106 to 1,053 s each on 16 vCPUs (AMD EPYC, Intel Xeon).", "HSE06 single point, 4 runs (166 atoms): 388 to 528 s each on 16 vCPUs (AMD EPYC)."]}